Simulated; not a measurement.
{"formula": "La5O2NS4", "space_group": "C2/m", "property": "Raman spectrum", "method": {"name": "harmonic modes at Γ, from force constants, Born charges and Raman tensors by perturbation theory in r²SCAN, with Placzek's formula for a powder's areas at 532 nm and 300 K, off resonance", "program": "The DFT code, with our own scripts for the modes, their symmetries and their areas", "known_error": "In our tests on 40 insulators, half of 110 measured Raman lines were met within 1.4%, and nine in ten within 7%; the line of largest area was the one that is measured strongest in 8 of 10 crystals (whose spectra we took from memory), and no efficiency was set against a measured one."}, "notes": ["Strongest means of largest area. Widths aren't calculated, and a narrow line may stand taller.", "Only a few kinds of bond are examined in naming a mode's motion, so it may also stretch others.", "The remaining notes are on the crystal's structure and ground state.", "The gap in r²SCAN is typically 20 to 30% too narrow, by our tests."], "caution": "Some of these results are doubtful; see the notes after them.", "structure": {"cell": {"a": 15.785, "b": 4.097, "c": 16.789, "beta": 101.03}, "sites": [["La", "4i", 0.0165, 0, 0.1673], ["La", "4i", 0.0777, 0, 0.5933], ["La", "4i", 0.2666, 0, 0.2064], ["La", "4i", 0.3591, 0, 0.5859], ["La", "4i", 0.3756, 0, 0.9755], ["O", "4i", 0.138, 0, 0.0964], ["O", "4i", 0.4966, 0, 0.0857], ["N", "4i", 0.0728, 0, 0.4504], ["S", "4i", 0.1786, 0, 0.9005], ["S", "4i", 0.2869, 0, 0.4057], ["S", "4i", 0.3426, 0, 0.7567], ["S", "4i", 0.453, 0, 0.2835]], "relaxed_in": "r²SCAN", "starting_structure": "a calculated one from the Materials Project"}, "values": {"lines_allowed_by_symmetry": 36, "strongest_line_cm-1": 250, "strongest_line_percent_of_area": 14, "strongest_line_efficiency_1e-9_per_cm_per_sr": 210, "total_efficiency_1e-9_per_cm_per_sr": 1500, "lines": [{"frequency_cm-1": 56, "symmetry": "Bg", "area_percent_of_strongest": 22, "kinetic_energy_and_motion": "La 83%"}, {"frequency_cm-1": 59, "symmetry": "Ag", "area_percent_of_strongest": 7, "kinetic_energy_and_motion": "La 81%, S 17%"}, {"frequency_cm-1": 73, "symmetry": "Ag", "area_percent_of_strongest": "<1", "kinetic_energy_and_motion": "La 94%"}, {"frequency_cm-1": 78, "symmetry": "Bg", "area_percent_of_strongest": 8, "kinetic_energy_and_motion": "La 94%"}, {"frequency_cm-1": 84, "symmetry": "Ag", "area_percent_of_strongest": 4, "kinetic_energy_and_motion": "La 94%"}, {"frequency_cm-1": 87, "symmetry": "Bg", "area_percent_of_strongest": 22, "kinetic_energy_and_motion": "La 95%"}, {"frequency_cm-1": 89, "symmetry": "Bg", "area_percent_of_strongest": 9, "kinetic_energy_and_motion": "La 84%, S 16%"}, {"frequency_cm-1": 99, "symmetry": "Ag", "area_percent_of_strongest": 4, "kinetic_energy_and_motion": "La 93%"}, {"frequency_cm-1": 102, "symmetry": "Ag", "area_percent_of_strongest": 10, "kinetic_energy_and_motion": "La 86%"}, {"frequency_cm-1": 109, "symmetry": "Bg", "area_percent_of_strongest": 3, "kinetic_energy_and_motion": "La 96%"}, {"frequency_cm-1": 121, "symmetry": "Ag", "area_percent_of_strongest": 26, "kinetic_energy_and_motion": "La 93%"}, {"frequency_cm-1": 139, "symmetry": "Ag", "area_percent_of_strongest": 6, "kinetic_energy_and_motion": "La 85%"}, {"frequency_cm-1": 161, "symmetry": "Ag", "area_percent_of_strongest": 6, "kinetic_energy_and_motion": "La 80%"}, {"frequency_cm-1": 166, "symmetry": "Ag", "area_percent_of_strongest": 19, "kinetic_energy_and_motion": "S 81%, La 15%"}, {"frequency_cm-1": 172, "symmetry": "Ag", "area_percent_of_strongest": 11, "kinetic_energy_and_motion": "La 66%, S 31%"}, {"frequency_cm-1": 173, "symmetry": "Bg", "area_percent_of_strongest": 17, "kinetic_energy_and_motion": "S 87%"}, {"frequency_cm-1": 189, "symmetry": "Ag", "area_percent_of_strongest": 24, "kinetic_energy_and_motion": "S 54%, La 43%"}, {"frequency_cm-1": 190, "symmetry": "Bg", "area_percent_of_strongest": 11, "kinetic_energy_and_motion": "S 85%"}, {"frequency_cm-1": 192, "symmetry": "Ag", "area_percent_of_strongest": 23, "kinetic_energy_and_motion": "S 55%, La 42%"}, {"frequency_cm-1": 198, "symmetry": "Ag", "area_percent_of_strongest": 12, "kinetic_energy_and_motion": "S 56%, La 37%"}, {"frequency_cm-1": 212, "symmetry": "Ag", "area_percent_of_strongest": 23, "kinetic_energy_and_motion": "S 69%, La 28%"}, {"frequency_cm-1": 213, "symmetry": "Bg", "area_percent_of_strongest": 3, "kinetic_energy_and_motion": "S 83%, La 15%"}, {"frequency_cm-1": 218, "symmetry": "Ag", "area_percent_of_strongest": 27, "kinetic_energy_and_motion": "S 87%"}, {"frequency_cm-1": 227, "symmetry": "Bg", "area_percent_of_strongest": 5, "kinetic_energy_and_motion": "S 63%, O 29%"}, {"frequency_cm-1": 240, "symmetry": "Ag", "area_percent_of_strongest": 15, "kinetic_energy_and_motion": "S 84%"}, {"frequency_cm-1": 241, "symmetry": "Bg", "area_percent_of_strongest": 20, "kinetic_energy_and_motion": "O 58%, S 38%; stretches La–O"}, {"frequency_cm-1": 250, "symmetry": "Bg", "area_percent_of_strongest": 100, "kinetic_energy_and_motion": "N 93%; stretches La–N"}, {"frequency_cm-1": 251, "symmetry": "Ag", "area_percent_of_strongest": 38, "kinetic_energy_and_motion": "S 78%"}, {"frequency_cm-1": 281, "symmetry": "Ag", "area_percent_of_strongest": 71, "kinetic_energy_and_motion": "S 81%, La 16%"}, {"frequency_cm-1": 313, "symmetry": "Ag", "area_percent_of_strongest": 23, "kinetic_energy_and_motion": "O 73%, S 22%; stretches La–O"}, {"frequency_cm-1": 359, "symmetry": "Ag", "area_percent_of_strongest": 16, "kinetic_energy_and_motion": "O 84%; stretches La–O"}, {"frequency_cm-1": 367, "symmetry": "Ag", "area_percent_of_strongest": 36, "kinetic_energy_and_motion": "N 55%, O 40%; stretches La–N and La–O"}, {"frequency_cm-1": 369, "symmetry": "Ag", "area_percent_of_strongest": 37, "kinetic_energy_and_motion": "O 51%, N 37%; stretches La–O and La–N"}, {"frequency_cm-1": 382, "symmetry": "Bg", "area_percent_of_strongest": 23, "kinetic_energy_and_motion": "O 96%; stretches La–O"}, {"frequency_cm-1": 474, "symmetry": "Ag", "area_percent_of_strongest": 5, "kinetic_energy_and_motion": "O 93%; stretches La–O"}, {"frequency_cm-1": 507, "symmetry": "Ag", "area_percent_of_strongest": 46, "kinetic_energy_and_motion": "N 96%; stretches La–N"}], "optical_modes_by_where_symmetry_allows_them": {"Raman": "24Ag + 12Bg", "infrared": "11Au + 22Bu"}, "mean_electronic_permittivity": 5.92}, "ground_state": {"method": "r²SCAN", "program": "dft", "energy_above_hull_meV_per_atom": 3, "magnetic_order": "none"}, "notes_on_the_results": {"notes": ["The line at 281 cm⁻¹ is 71% as strong as the strongest, so the calculation's error could make them change places.", "A spectrum might not resolve the strongest and the line at 250.6 cm⁻¹. As one line, they would have an efficiency of 288 × 10⁻⁹ per cm and steradian, but only vibrations that symmetry makes equal count as one line here.", "In the vibration at 250 cm⁻¹, with the largest move of an atom taken as 0.1 Å, the first-order changes of length include −0.09 to +0.09 Å for La–N (2.35 to 2.44 Å long, and changing most at 2.44).", "For the three strongest lines, the sites with at least 15% of the kinetic energy are: N (93%) in the Bg line at 250 cm⁻¹; S3 (53%) and S4 (26%) in the Ag line at 281 cm⁻¹; N (96%) in the Ag line at 507 cm⁻¹. An element's sites are numbered in the structure's order.", "With a least direct gap of only 2.14 eV in r²SCAN, the Raman strengths are rough, and in our test a gap of 1.2 eV gave ZnO the wrong strongest line. They grow fast as a gap narrows, so any error in the gap shows in them, and a laser of 2.33 eV that is near the real gap, or above it, gives other strengths, by resonance.", "A separate calculation of its harmonic spectrum, by frozen waves, found no imaginary mode at its own wavevectors."]}, "run_times": {"this_property": ["r²SCAN DFPT Γ-point phonons, permittivity and Born charges with their ground state (24 atoms, 40 k-points, further k-points of its own for the field's response): 2.1 min on 16 vCPUs (AMD EPYC).", "r²SCAN DFPT Raman tensors and χ⁽²⁾ with their ground state (24 atoms, 24 k-points, further k-points of its own for the field's response): 3.1 min on 16 vCPUs (AMD EPYC).", "Together these used 83 vCPU-minutes."]}}